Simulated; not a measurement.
{"formula": "RuRh2Ga3", "space_group": "P4/mmm", "property": "relaxed structure and formation energy", "method": {"name": "r²SCAN", "program": "dft", "known_error": "On alloys and other crystals with few anions or none in our tests, it missed measured formation enthalpies by 0.05 eV per atom and volumes by 1.5% on average. Its competing phases and elements may have used any of our builds. Put on one zero, their energies agreed within 0.13 meV per atom in nine of ten, but about one magnetic run in fifty ended in another state."}, "notes": ["A learned potential took the relaxation's first steps, and DFT finished it. No distortion of lower symmetry was looked for, except any that an order of spins or orbitals brings, so the crystal may be unstable against one.", "The hull is built from a list of measured and predicted phases of these elements, in the same method. Most of those were relaxed by a learned potential and then loosely by DFT, which in a few left the potential's cell as it was.", "In our tests the cohesive energies of 22 transition metals missed by 0.4 eV per atom on average, and a compound carries its elements' errors in proportion.", "The states at the Fermi level are averaged over about 0.1 eV.", "A label such as Ga1 counts that element's sites, in the structure's order.", "The formation energy is relative to hcp Ru, fcc Rh and α-Ga."], "values": {"formation_energy_eV_per_atom": -0.63, "energy_above_hull_meV_per_atom": 12, "cohesive_energy_eV_per_atom": 4.91, "band_gap_eV": 0.0, "states_at_fermi_level_per_eV_per_atom": 0.27, "unenhanced_sommerfeld_coefficient_mJ_per_K2_per_mol_of_atoms": 0.63, "density_g_per_cm3": 10.59, "volume_Å3_per_atom": 13.49, "magnetic_order": "none", "dimensions_of_bonding": 3, "is_polar": false, "nearest_neighbours_Å": {"Ru–Ga": 2.57, "Rh–Ga": 2.59}, "neighbours": {"Ru": "8 Ga at 2.57 Å, 2 Rh at 3.00 Å and 4 Ru at 3.01 Å", "Rh": "8 Ga (4 at 2.59 and 4 at 2.63 Å), 5 Rh (1 at 2.96 and 4 at 3.01 Å) and 1 Ru at 3.00 Å", "Ga1": "8 Rh at 2.59 Å and 6 Ga (4 at 3.01 and 2 at 3.03 Å)", "Ga2": "4 Ru at 2.57 Å, 4 Rh at 2.63 Å and 6 Ga (1 at 2.88, 4 at 3.01 and 1 at 3.03 Å)"}, "lowest_mixture_of_other_formulas": [{"formula": "RuRh3Ga4", "space_group": "P4/mmm", "share_of_atoms": 0.667, "formation_energy_eV_per_atom": -0.673, "structure_is_from": "Alexandria"}, {"formula": "RuRhGa2", "space_group": "Fm-3m", "share_of_atoms": 0.333, "formation_energy_eV_per_atom": -0.578, "structure_is_from": "the Materials Project"}], "energy_above_that_mixture_meV_per_atom": 11}, "structure": {"cell": {"a": 3.007, "c": 8.947}, "sites": [["Ru", "1a", 0, 0, 0], ["Rh", "2g", 0, 0, 0.3348], ["Ga", "1d", 0.5, 0.5, 0.5], ["Ga", "2h", 0.5, 0.5, 0.1611]], "relaxed_in": "r²SCAN", "before_relaxation": {"source": "a calculated one from the Open Quantum Materials Database", "space_group": "P4/mmm", "cell": {"a": 3.038, "c": 9.059}, "sites": [["Ru", "1a", 0, 0, 0], ["Rh", "2g", 0, 0, 0.3345], ["Ga", "1d", 0.5, 0.5, 0.5], ["Ga", "2h", 0.5, 0.5, 0.161]]}}, "notes_on_the_results": {"notes": ["The crystal lies 12 meV per atom above another structure of this formula, one built by analogy with a form of LiRh₂Ga₃, in space group P-3m1. That structure has a formation energy of −0.643 eV per atom and 13.4 Å³ per atom, and is listed with 12 atoms in its primitive cell. On its own mesh of k-points, that structure's gap is zero in r²SCAN.", "The relaxed crystal is itself among the listed phases, one from OQMD.", "No lower state came from starting with parallel or opposed spins."]}, "run_times": {"relaxation_and_ground_state": ["The learned potential PET-MAD, first guess at the structure, which DFT may not use (6 atoms): 9 s on 4 vCPUs (Intel Xeon).", "r²SCAN single point, 12 runs: from 7 s (6 atoms, 384 k-points, light settings) to 30 s (12 atoms, 200 k-points, spin-polarised, light settings) on 4 vCPUs (Intel Xeon), summing to 2.9 min.", "r²SCAN relaxation (6 atoms, 432 k-points, 4 steps): 13 s on 4 vCPUs (Intel Xeon).", "r²SCAN relaxation (6 atoms, 1,024 k-points, 4 steps): 7 s on 16 vCPUs (Intel Xeon).", "r²SCAN single point with band energies (6 atoms, 486 k-points, bands at 247 k-points): 17 s on 4 vCPUs (Intel Xeon).", "Together these used 16 vCPU-minutes."]}}